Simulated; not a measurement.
{"formula": "K2P3", "space_group": "Fddd", "property": "refractive index and optical absorption", "method": {"name": "r²SCAN+rVV10 by independent particles, moved to HSE06's gap, without excitons, local fields, phonons or spin–orbit coupling", "program": "dft", "known_error": "In our tests on 54 crystals with direct gaps over 1.2 eV, it missed the refractive index measured below the gap by 3% on average, while Abbe numbers were about a quarter too high, and absorption near the edge was often only half the measured."}, "notes": ["Local fields, which are strong in a molecule or a molecular ion, would lower the index most along its bonds, and can halve the birefringence.", "The onsets share the error of HSE06's gap. In our tests on 150 semiconductors to which it gave 1 to 4 eV, HSE06 missed the measured gap by 0.3 eV on average, and was up to about 1 eV too narrow in ionic ones.", "Coordinates of k are in the reciprocal axes of the conventional cell.", "The remaining notes are on the crystal's structure and ground state.", "The gap in r²SCAN+rVV10 is typically 20 to 30% too narrow, by our tests."], "structure": {"origin_choice": 2, "cell": {"a": 8.242, "b": 14.646, "c": 18.573}, "sites": [["K", "16g", 0.125, 0.125, 0.2508], ["K", "16g", 0.125, 0.125, 0.4891], ["P", "16f", 0.125, 0.4782, 0.125], ["P", "32h", 0.1021, 0.3014, 0.8769]], "relaxed_in": "r²SCAN+rVV10", "starting_structure": "a calculated one from the Materials Project"}, "values": {"refractive_index_at_long_wavelengths": 2.48, "electronic_permittivity": 6.24, "refractive_index_at_589_nm": 3.16, "refractive_index_at_589_nm_by_polarisation": {"along a": 3.83, "along b": 3.45, "along c": 2.21}, "birefringence_at_long_wavelengths": 0.727, "birefringence_at_589_nm": 1.625, "abbe_number": null, "onset_of_direct_absorption_at_1_per_μm_eV": 1.92, "onset_above_band_gap_eV": 0.27, "onset_of_direct_absorption_at_10_per_μm_eV": 1.99, "direct_absorption_at_589_nm_per_μm": 25, "efficiency_of_an_ideal_solar_cell_0.5_μm_thick_by_direct_absorption_percent": 21.3}, "ground_state": {"method": "r²SCAN+rVV10", "program": "dft", "energy_above_hull_meV_per_atom": 0, "magnetic_order": "none"}, "notes_on_the_results": {"notes": ["Every transition is moved up by 0.43 eV, which makes the least direct gap 1.66 eV, as in HSE06. That is also its band gap.", "The transition across r²SCAN+rVV10's least direct gap, at a point near k = (0, 0, 0.5), is weak: its Kane energy 2|p|²/m is 0.01 eV, as a mean over polarisations (0.00 along a, 0.00 along b and 0.03 along c). The first transition at that point whose mean Kane energy is 1 eV or more lies 2.27 eV higher.", "Some polarisation reaches 1 per μm at 1.91 eV, and at 2.04 eV all of them do, a spread of 0.14 eV. By axis, it is first reached at 1.91 eV along a, 1.91 eV along b and 2.04 eV along c.", "Up to 9 eV, the mean ε₂, smoothed, has peaks of 8.0 at 2.4 eV, 6.1 at 4.4 eV, 9.6 at 6.1 eV and 6.5 at 7.8 eV.", "Light of 589 nm lies above the direct gap, so the index there is the real part of a complex one, which we haven't tested and which can change fast with the wavelength. The mean index doesn't rise from 656 nm to 486, where it is 3.25 and 2.48, so it has no Abbe number.", "The mean indices, the absorption, its onsets and the efficiency are from n and k averaged over the three principal polarisations, whose permittivities are the eigenvalues of the complex tensor. The electronic permittivity is the mean of those eigenvalues in the static limit, and so needn't be the mean index squared. At 589 nm the three polarisations have indices of 2.21, 3.45 and 3.83, and coefficients 4πk/λ of 1.8, 50 and 22 per μm. Where the polarisations differ much, a real film or powder can be far from their mean, depending on its grains' size and orientation.", "Sunlight (AM1.5G) offers 24.0 mA/cm² above the band gap of 1.65 eV, of which a film 500 nm thick on a mirror, with no reflection at its front, absorbs 17.2. With only the radiative loss of a perfect absorber with that gap, a film's efficiency would be 21.3%."]}, "run_times": {"this_property": ["HSE06 single point with band energies (20 atoms, 45 k-points, bands at 6 k-points): 38 s on 32 vCPUs (AMD EPYC).", "r²SCAN+rVV10 single point with independent-particle optics, 2 runs (20 atoms, 32 k-points): 47 s (1 k-point for the optics, 31 empty bands) and 7.9 min (100 empty bands) on 4 vCPUs (AMD EPYC).", "Together these used 55 vCPU-minutes."]}}